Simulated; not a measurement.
{"formula": "Sr3Ca5Zn2", "space_group": "P4/mbm", "property": "Bader charges", "method": {"name": "r²SCAN, with Bader's analysis of the density", "program": "our DFT code", "known_error": "In our tests on over 100 crystals, our DFT code's and VASP's mean charges of an element differed by 0.01 e in the median, and by about 0.3 e at most, in perchlorates, where our DFT code's match a calculation with all the electrons."}, "notes": ["Sites are numbered by element in the order of the structure's list, and are given only where an element's atoms differ by 0.05 e or more.", "A Bader charge is not an oxidation state: in a salt it's usually smaller, and in an alloy it also counts how the atoms share the space.", "Our own script averages the atoms' charges, and gives any maximum of the density on a bond between two like atoms of a non-metal or metalloid to those atoms."], "caution": "Some of these results are doubtful; see the notes after them.", "structure": {"cell": {"a": 13.358, "c": 4.507}, "sites": [["Sr", "2a", 0, 0, 0], ["Sr", "4g", 0.1766, 0.6766, 0], ["Ca", "2c", 0, 0.5, 0.5], ["Ca", "8j", 0.0687, 0.2283, 0.5], ["Zn", "4g", 0.382, 0.882, 0]], "relaxed_in": "r²SCAN", "starting_structure": "a calculated one from the Alexandria database"}, "values": {"mean_charges_e": null}, "ground_state": {"method": "r²SCAN", "program": "our DFT code", "energy_above_hull_meV_per_atom": 50, "magnetic_order": "ferromagnetic", "kind_of_order_is_decided_in_this_method": false}, "notes_on_the_results": {"notes": ["A run for this analysis departs from the ground state's: a moment differs by 0.54 μB. So one of the two isn't converged, or they are in different states. For that reason its figures, which follow, don't count as the crystal's values.", "Bader charges, in e, as each element's mean: Ca +0.70 and Zn −2.59.", "The density has maxima away from the nuclei, whose 1.05 electrons per formula unit belong to no atom.", "Some are so faint that a small change of the density could remove them. Sr has +0.91 e with them and about +0.72 without, so its charge is not settled.", "Where an element's atoms differ, their charges by site are: Ca1 +1.02 and Ca2 +0.62.", "The atoms' regions have mean volumes, in Å³, of: Sr 33.6, Ca 31.2 and Zn 61.8. They leave out 5% of the cell, where the density is under 0.001 electrons per bohr³ or belongs to no atom.", "The remaining notes are on the crystal's structure and ground state.", "The magnetic order is undecided, since a rougher run with opposed spins, which are slight within the atomic spheres, ended near or below parallel spins and wasn't followed up. DFT often gives a metal weak moments that the real one lacks, so this one's may not be real."]}, "run_times": {"this_property": ["Our DFT code, r²SCAN single point with Bader charges, 2 runs (20 atoms, 108 k-points, spin-polarised): 3.9 to 4.5 min each on 16 vCPUs."]}}